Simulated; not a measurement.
{"step": "CHCCCH* → CHCCC* + H*", "face": "Mo(321)", "about": "Part of a network of reactions for the thermal atomic layer deposition of Mo on itself. The slab was cut from the crystal at rev-vdW-DF2's lattice (a = 3.149 Å), and is 8.2 Å thick, with its lowest 45% of atoms held. It has narrow (110) terraces, between close-packed steps. In rev-vdW-DF2's tests of this slab with Cl, CO and an adatom, a finer k-mesh than the energies' moved an energy of adsorption by up to 0.02 eV (0.9%), a wider cell (where the site was the same) by 0.010 eV (0.5%), and more held layers by 0.007 eV (0.4%), where the percentages are of those energies' mean size.", "method": "Plane-wave PAW DFT in our DFT code. rev-vdW-DF2 made the structures and vibrations, from starts that learned potentials proposed, and r²SCAN+rVV10, optB88-vdW and RPBE are single points on those structures. optB88-vdW is close kin to rev-vdW-DF2, so their agreement shows little, and RPBE has no dispersion, so it binds large fragments too weakly. A star marks what is adsorbed. Each fragment is alone in its cell on a clean face, where a film that grows is crowded and rough. Energies are electronic, with no zero-point energy unless they say so. The slab is Mo66, with its lowest 30 atoms held, in a cell of 1.11 nm² by 22.5 Å, with a dipole correction. Its k-mesh is 2×2 shifted for structures and 3×3 for energies, which are extrapolated from a Gaussian smearing of 0.2 eV. Each energy had a search for lower electronic states. rev-vdW-DF2's also tested for a magnet, and the other methods have spin only where it found one. Wavenumbers are with the slab held still, so by the reduced mass the stretch of a bond to one of its atoms is too low, by up to about half where that atom is much the lighter. Reactants and products are each at their lowest found, and apart, from runs that aren't among those timed here. Free molecules and solids were relaxed in rev-vdW-DF2 too, in cells and meshes of their own, and each method has one cutoff for them and the slab. Atoms count as bonded within 1.22 times the sum of their covalent radii plus 0.1 Å, and hollows of different stacking aren't told apart.", "search": "The learned potential PET-MAD began 18 scans and 40 guesses with the bonds half made, and refined the lowest, which it also tried at 24 other places. Another learned potential climbed from 32 copies of the lowest tops. DFT tried 2 of the lowest paths, and a lower one may exist. Moves between sites and conformers are taken to be faster than the step. One calculator jumped between all these structures, which is the likely cause of any warning on its trajectory's energy.", "known_errors": ["Against 15 barriers of small molecules on Ru, Rh, Ir and NiAl, derived from measurements (three are those of functionals that match molecular beams, one of them RPBE), the mean absolute error was 0.41 eV (46% of the mean size) in rev-vdW-DF2, 0.50 (55%) in r²SCAN+rVV10, 0.35 (39%) in optB88-vdW and 0.16 (18%) in RPBE. On average rev-vdW-DF2 put the 7 from the gas 0.56 eV (77%) too low, the 5 splittings on the surface 0.29 eV (31%) too low and the 3 recombinations 0.28 eV (22%) too high. In rev-vdW-DF2, 29 differences between them of over 0.2 eV (0.87 on average) were 58% off, and 86% had the right sign. So rev-vdW-DF2 missed our pass mark (0.2 eV and 25%, with differences under 50% off and 85% right in sign). RPBE met it. Trends between faces are barely tested. No measured case had a halogen, a precursor or a large ligand, or was on Mo or a silicide.", "A random 162 steps were searched again on PET-MAD alone, about three times as hard and from another seed. In rev-vdW-DF2 its top was over 0.1 eV lower (about 14% of a typical barrier) in 24, and that much higher in 11. Only 10 of the lower ones were converged saddles that lead to the products, and those were at most 0.5 eV lower.", "As a test of the program alone, VASP made r²SCAN+rVV10 single points on the same structures for 1099 steps of smaller fragments without spin. Its barriers differed from our DFT code's by a mean 0.004 eV (0.6% of their mean size), and by at most 0.03."], "outcome": "The top is a saddle that was converged on DFT's forces, with a negative curvature along its mode. DFT relaxations from its two sides gave the structures before and after it. Those could stop at 0.05 eV/Å, so either may be a shelf and no true minimum.", "top_above_the_reactants_eV": {"rev-vdW-DF2": 0.61, "r²SCAN+rVV10": 0.66, "optB88-vdW": 0.77, "RPBE": 0.87, "range": "0.26 eV, 36% of their mean size (0.16 eV without RPBE)"}, "top_above_the_free_molecule_eV": {"rev-vdW-DF2": -5.09, "r²SCAN+rVV10": -5.52, "optB88-vdW": -4.61, "RPBE": -3.62, "range": "1.90 eV, 40% of their mean size (0.91 eV without RPBE)", "signs": "agree"}, "reaction_energy_eV": {"rev-vdW-DF2": -0.37, "r²SCAN+rVV10": -0.41, "optB88-vdW": -0.27, "RPBE": -0.17, "range": "0.24 eV, 79% of their mean size (0.14 eV without RPBE)", "signs": "agree"}, "rates": {"about": "By transition-state theory, at kT/h over the highest in free energy of the top and the two sides, with no tunnelling, diffusion or count of equivalent paths. Where two fragments meet, a constant is per site, and is to be multiplied by both coverages. The adsorbate's atoms vibrate harmonically on a rigid slab, with imaginary modes and those under 50 cm⁻¹ raised to that, which understates the entropy of what is loosely bound.", "°C": [200, 300, 400], "forward": {"rev-vdW-DF2_zero_point_change_to_the_top_eV": -0.15, "rev-vdW-DF2_prefactor_over_the_top_at_300_°C_per_s": "7.9e+12", "log10_rate_constant_per_s": {"rev-vdW-DF2": [8.0, 8.9, 9.5], "r²SCAN+rVV10": [7.5, 8.5, 9.2], "optB88-vdW": [6.2, 7.5, 8.3], "RPBE": [5.2, 6.6, 7.6], "range": [2.8, 2.3, 1.9], "range_without_RPBE": [1.8, 1.4, 1.2]}}, "backward": {"rev-vdW-DF2_zero_point_change_to_the_top_eV": -0.04, "rev-vdW-DF2_prefactor_over_the_top_at_300_°C_per_s": "8.7e+12", "log10_rate_constant_per_s": {"rev-vdW-DF2": [2.8, 4.6, 5.9], "r²SCAN+rVV10": [1.9, 3.9, 5.2], "optB88-vdW": [2.2, 4.1, 5.4], "RPBE": [2.2, 4.1, 5.5], "range": [0.9, 0.7, 0.7], "range_without_RPBE": [0.9, 0.7, 0.7]}}, "from_the_gas": {"about": "Of an ideal gas that is trapped at every collision, and then either leaves or takes this step, on 15 sites a nm².", "collisions_per_site_and_s_at_10_Pa": [11000.0, 10000.0, 9600.0], "log10_chance_per_collision": {"rev-vdW-DF2": [0.0, 0.0, 0.0], "r²SCAN+rVV10": [0.0, 0.0, 0.0], "optB88-vdW": [0.0, 0.0, 0.0], "RPBE": [0.0, 0.0, 0.0], "range": [0.0, 0.0, 0.0], "range_without_RPBE": [0.0, 0.0, 0.0]}}}, "in_rev-vdW-DF2": {"apart": {"CHCCCH*": "C to 2 Mo; C to 3 Mo (×3)", "CHCCC*": "C to 4 Mo (×2); C to 3 Mo (×2)", "H*": "H to 2 Mo"}, "along_the_path": {"before": {"eV_against_the_top_on_the_structures_mesh": -0.38, "parting_C1–H2_Å": 1.15, "bonded": "C to 4 Mo (×2); H to 1 Mo; C to 3 Mo (×2)"}, "top": {"eV_against_the_top_on_the_structures_mesh": 0.0, "parting_C1–H2_Å": 1.55, "bonded": "C to 4 Mo (×2); H to 1 Mo; C to 3 Mo (×2)"}, "after": {"eV_against_the_top_on_the_structures_mesh": -0.8, "parting_C1–H2_Å": 2.75, "bonded": "C to 4 Mo (×2); H to 3 Mo; C to 3 Mo (×2)"}}, "at_the_top": {"bonds_to_the_slab_Å": {"C1–Mo(s)": [2.18, 2.23, 2.24, 2.29], "H2–Mo(s)": [1.8], "C3–Mo(s)": [2.2, 2.2, 2.3], "C4–Mo(s)": [2.15, 2.31, 2.33, 2.45], "C5–Mo(s)": [2.25, 2.26, 2.33]}, "own_bonds_Å": {"C1–C3": 1.45, "C3–C4": 1.49, "C4–C5": 1.43, "C5–H6": 1.1}, "bader_charge_e": -2.47, "bader_charges_e": {"C1": -0.72, "H2": -0.14, "C3": -0.52, "C4": -0.6, "C5": -0.56, "H6": 0.06}, "work_function_eV": {"clean": 4.45, "with_it": 4.41}, "d_band_centre_of_the_bonded_atoms_when_clean_eV": -0.2, "largest_move_of_a_slab_atom_Å": 0.17, "wavenumbers_cm-1": "972i 207 288 318 389 424 440 457 498 540 669 717 752 985 1044 1224 1654 2969", "structure_Å": "C1 0.00 0.00 0.22; H2 0.69 1.23 0.85; C3 -1.36 0.31 0.62; C4 -1.81 1.67 0.26; C5 -2.14 3.02 0.61; H6 -2.42 3.24 1.65; Mo(s) 0.79 -1.30 -1.43; Mo(s) -1.20 0.66 -1.54; Mo(s) 1.62 1.15 -0.68; Mo(s) -1.25 -1.91 0.02; Mo(s) -3.44 -0.15 0.06; Mo(s) -3.28 2.50 -1.35; Mo(s) -0.29 3.16 -0.66; Mo(s) -2.30 4.92 -0.62"}}, "notes": ["No barrier was sought between the gas and its adsorbed state."], "run_times": ["a search for a fragment's poses with the learned potential PET-MAD (72 atoms): 437 s on 16 vCPUs (Intel Xeon).", "a search for a step's saddles with the learned potential PET-MAD (72 atoms): 376 s on 16 vCPUs (Intel Xeon).", "rev-vdW-DF2 search for a saddle and its ends in our DFT code, with the learned potential PET-MAD choosing the steps (72 atoms): 964 s on 16 vCPUs (AMD EPYC).", "rev-vdW-DF2 relaxation of a slab in our DFT code (66 atoms): 29 s on 16 vCPUs (AMD EPYC).", "rev-vdW-DF2 single point on a slab in our DFT code, with a search for lower electronic states, 3 runs (66 to 72 atoms): 15 to 291 s each on 16 vCPUs (AMD EPYC).", "r²SCAN+rVV10 single point on a slab in our DFT code, with a search for lower electronic states, 2 runs (66 to 72 atoms): 109 to 177 s each on 16 vCPUs (AMD EPYC, Intel Xeon).", "optB88-vdW single point on a slab in our DFT code, with a search for lower electronic states, 2 runs (66 to 72 atoms): 31 to 78 s each on 16 vCPUs (AMD EPYC, Intel Xeon).", "RPBE single point on a slab in our DFT code, with a search for lower electronic states, 2 runs (66 to 72 atoms): 29 to 42 s each on 16 vCPUs (AMD EPYC).", "searches for saddles and their ends with a learned potential, and not DFT (72 atoms): 17 s on one shared H100.", "rev-vdW-DF2 force constants of an adsorbate by finite differences in our DFT code (72 atoms): 455 s on 16 vCPUs (AMD EPYC)."]}